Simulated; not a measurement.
{"formula": "Mn4P6N12S", "space_group": "I-43m", "property": "band gap and magnetic moments under pressure", "method": {"name": "r²SCAN, from cells of slightly less and more volume with the shape and atoms relaxed, at 0 K", "program": "dft", "known_error": "In our tests of r²SCAN on nine mostly stiff crystals without moments, the gap's dE/d ln V was on average 1.0 eV from the measured one and its dE/dP 7 meV per GPa, though a soft crystal's error per GPa can be many times that, and those tests say nothing of a magnet's slopes."}, "notes": ["The remaining notes are on the crystal's structure and ground state.", "r²SCAN can choose the wrong magnetic order, or give one to a crystal that really has none."], "caution": "The crystal's structure or ground state is in some doubt; see the notes after the results.", "structure": {"cell": {"a": 8.31}, "sites": [["Mn", "8c", 0.1669, 0.1669, 0.1669], ["P", "12d", 0.25, 0.5, 0], ["N", "24g", 0.1424, 0.1424, 0.4182], ["S", "2a", 0, 0, 0]], "relaxed_in": "r²SCAN", "starting_structure": "a guess, made by putting other elements into another crystal's structure, and relaxing or resizing it with learned potentials"}, "values": {"gap_slope_with_pressure_meV_per_GPa": -21.5, "gap_slope_with_log_volume_eV": 3.3, "least_direct_gap_slope_with_log_volume_eV": 3.3, "log_moment_slope_with_log_volume": 0.15, "hydrostatic_bulk_modulus_GPa": 154}, "ground_state": {"method": "r²SCAN", "program": "dft", "energy_above_hull_meV_per_atom": 0, "band_gap_eV": 3.2, "magnetic_order": "antiferromagnetic"}, "notes_on_the_results": {"notes": ["With 2% less and more volume (steps of 0.02 in ln V), and the shape and atoms relaxed, in the same magnetic order, the pressure changes by +3.19 and −2.96 GPa, which is a bulk modulus of 154 GPa.", "The r²SCAN gap changes by −69 meV when squeezed and by +63 meV when stretched, so dE/d ln V is 3.30 eV and dE/dP is −21.5 meV per GPa.", "The gap stays direct, so the least direct gap has nearly the same slope.", "The integral of the spin density's size, which is 0.84 μB per atom, changes by −0.32% when squeezed and by +0.29% when stretched, so d ln m/d ln V is 0.15.", "The remaining notes are on the crystal's structure and ground state.", "Without a U, the gap in r²SCAN of a compound with moments on an open d shell can be several times too narrow."]}, "run_times": {"this_property": ["r²SCAN relaxation in a fixed cell, 5 runs (23 atoms, 192 k-points, spin-polarised): from 39 s (2 steps) to 86 s (5 steps) on 16 vCPUs (AMD EPYC), summing to 5.1 min.", "r²SCAN single point with band energies, 3 runs (23 atoms, 192 k-points, bands at 18 k-points, spin-polarised): 27 to 36 s each on 16 vCPUs (AMD EPYC), summing to 92 s.", "Together these used 1.8 vCPU-hours."]}}